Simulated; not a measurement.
{"formula": "CdSe", "space_group": "P4_2/mnm", "property": "infrared spectrum", "method": {"name": "r²SCAN+rVV10, from the harmonic vibrations at Γ and the Born charges, with the response to a field in r²SCAN", "program": "dft", "known_error": "In our tests of r²SCAN on 200 measured infrared and Raman lines of 41 crystals, half of the frequencies were within 1.6% and nine in ten within 7%, soft ones worst, but no intensity was compared with a measurement."}, "notes": ["Only a few kinds of bond are examined in naming a mode's motion, so it may also stretch others.", "The lines are at their harmonic, transverse frequencies, and a negative one is imaginary. Stability away from Γ wasn't calculated. Intensities are areas, averaged over directions and for a mole of the formula as it's written. A relative one has the largest as 100, and is null where symmetry forbids the line. Brackets give the direction of the field that is absorbed. Only the main shares of the kinetic energy are given.", "The remaining notes are on the crystal's structure and ground state.", "The gap in r²SCAN+rVV10 is typically 20 to 30% too narrow, by our tests."], "caution": "Some of these results are doubtful; see the notes after them.", "values": {"infrared_active_lines": 4, "strongest_line_cm-1": 159, "its_intensity_km_per_mol": 108, "total_intensity_km_per_mol": 304, "highest_polar_longitudinal_frequency_cm-1": 221, "lines": [{"frequency_cm-1": -8, "symmetry": "B1g", "relative_intensity": null, "raman_active": true, "kinetic_energy": "Cd 60%, Se 40%"}, {"frequency_cm-1": 30, "symmetry": "Eg", "relative_intensity": null, "raman_active": true, "kinetic_energy": "Cd 64%, Se 36%"}, {"frequency_cm-1": 43, "symmetry": "A2g", "relative_intensity": null, "raman_active": false, "kinetic_energy": "Cd 83%, Se 17%"}, {"frequency_cm-1": 44, "symmetry": "B1u", "relative_intensity": null, "raman_active": false, "kinetic_energy": "Cd 71%, Se 29%"}, {"frequency_cm-1": 66, "symmetry": "A1g", "relative_intensity": null, "raman_active": true, "kinetic_energy": "Cd 68%, Se 32%"}, {"frequency_cm-1": 98, "symmetry": "Eu (⊥ c)", "relative_intensity": 9, "raman_active": false, "kinetic_energy": "Cd 68%, Se 32%"}, {"frequency_cm-1": 128, "symmetry": "B1g", "relative_intensity": null, "raman_active": true, "kinetic_energy": "Se 60%, Cd 40%", "motion": "stretches Cd–Se"}, {"frequency_cm-1": 146, "symmetry": "B2g", "relative_intensity": null, "raman_active": true, "kinetic_energy": "Cd 98%"}, {"frequency_cm-1": 159, "symmetry": "Eu (⊥ c)", "relative_intensity": 100, "raman_active": false, "kinetic_energy": "Cd 55%, Se 45%", "motion": "stretches Cd–Se"}, {"frequency_cm-1": 159, "symmetry": "A2g", "relative_intensity": null, "raman_active": false, "kinetic_energy": "Se 83%, Cd 17%"}, {"frequency_cm-1": 177, "symmetry": "Eu (⊥ c)", "relative_intensity": 76, "raman_active": false, "kinetic_energy": "Se 82%, Cd 18%", "motion": "stretches Cd–Se"}, {"frequency_cm-1": 186, "symmetry": "A2u (∥ c)", "relative_intensity": 95, "raman_active": false, "kinetic_energy": "Se 59%, Cd 41%", "motion": "stretches Cd–Se"}, {"frequency_cm-1": 188, "symmetry": "Eg", "relative_intensity": null, "raman_active": true, "kinetic_energy": "Se 64%, Cd 36%", "motion": "stretches Cd–Se"}, {"frequency_cm-1": 194, "symmetry": "B2g", "relative_intensity": null, "raman_active": true, "kinetic_energy": "Se 98%", "motion": "stretches Cd–Se"}, {"frequency_cm-1": 196, "symmetry": "A1g", "relative_intensity": null, "raman_active": true, "kinetic_energy": "Se 68%, Cd 32%", "motion": "stretches Cd–Se"}, {"frequency_cm-1": 197, "symmetry": "B1u", "relative_intensity": null, "raman_active": false, "kinetic_energy": "Se 71%, Cd 29%", "motion": "stretches Cd–Se"}]}, "measured": ["Measured on CdSe (P63mc): zone-centre LO phonon 210 cm⁻¹.", "Measured on CdSe (hexagonal, P63mc): zone-centre LO phonon 210 cm⁻¹ (298 K).", "Measured on CdSe (hexagonal, P63mc): zone-centre LO phonon 218 cm⁻¹ (infrared lattice spectra)."], "structure": {"cell": {"a": 7.388, "c": 4.371}, "sites": [["Cd", "4f", 0.1769, 0.1769, 0], ["Se", "4g", 0.1857, 0.8143, 0]], "relaxed_in": "r²SCAN+rVV10", "starting_structure": "a calculated one from the Alexandria database"}, "ground_state": {"method": "r²SCAN+rVV10", "program": "dft", "energy_above_hull_meV_per_atom": 48, "magnetic_order": "none"}, "notes_on_the_results": {"notes": ["By symmetry, the optical modes are 2A1g + 2B1g + 2B2g + 2Eg, seen in Raman spectra alone; A2u + 3Eu, seen in infrared spectra alone; and 2A2g + 2B1u, seen in neither.", "The second strongest line, at 186 cm⁻¹, is 95% as strong as the strongest, so a small error could make them change places.", "The Born charges, as means over directions and each element's atoms, are 2.17 for Cd and −2.17 for Se. A line's dipole needn't follow from the mean Born charges, since their principal values run from −2.56 to −1.74 for Se.", "The lowest vibration at Γ, at 8i cm⁻¹, is too near zero to tell whether the crystal would distort.", "The remaining notes are on the crystal's structure and ground state.", "The crystal lies 48 meV per atom above another structure of this formula, a measured one (COD 9016056) in space group P6_3mc."]}, "run_times": {"this_property": ["r²SCAN+rVV10 finite-difference Γ-point phonons with their ground state (8 atoms, 90 k-points): 74 s on 16 vCPUs (Intel Xeon).", "r²SCAN DFPT permittivity and Born charges with their ground state (8 atoms, 90 k-points, 324-point k-mesh for the density and further k-points of its own for the field's response): 60 s on 16 vCPUs (AMD EPYC).", "Together these used 36 vCPU-minutes."]}}